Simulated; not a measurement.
{"formula": "Ti4FeSi", "space_group": "P4/mcc", "property": "Bader charges", "method": {"name": "r²SCAN, with Bader's analysis of the density", "program": "our DFT code", "known_error": "In our tests on over 100 crystals, our DFT code's and VASP's mean charges of an element differed by 0.01 e in the median, and by about 0.3 e at most, in perchlorates, where our DFT code's match a calculation with all the electrons."}, "notes": ["A Bader charge is not an oxidation state: in a salt it's usually smaller, and in an alloy it also counts how the atoms share the space.", "Our own script averages the atoms' charges, and gives any maximum of the density on a bond between two like atoms of a non-metal or metalloid to those atoms.", "Electrons between the atoms, as in an electride, count as an atom's unless the density has a maximum there.", "The remaining notes are on the crystal's structure and ground state.", "r²SCAN puts the magnetic metals Cr, Fe and Co too low in energy beside many of their compounds, so one that has been made can seem unstable, most of all where that element is among its competing phases.", "r²SCAN can give a metal moments that are too large, or that the real one lacks, and can choose the wrong order."], "structure": {"cell": {"a": 6.117, "c": 4.94}, "sites": [["Ti", "8m", 0.1551, 0.3375, 0], ["Fe", "2a", 0, 0, 0.25], ["Si", "2c", 0.5, 0.5, 0.25]], "relaxed_in": "r²SCAN", "starting_structure": "a calculated one from the Alexandria database"}, "values": {"mean_charges_e": {"Ti": 0.84, "Fe": -1.65, "Si": -1.7}, "mean_basin_volumes_Å3": {"Ti": 13.3, "Fe": 18.9, "Si": 20.4}}, "ground_state": {"method": "r²SCAN", "program": "our DFT code", "energy_above_hull_meV_per_atom": 98, "magnetic_order": "antiferromagnetic"}, "run_times": {"this_property": ["Our DFT code, r²SCAN single point with Bader charges (24 atoms, 250 k-points, spin-polarised): 59 s on 16 vCPUs (Intel Xeon)."]}}